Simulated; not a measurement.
{"formula": "Y2CoCu3Ga4", "space_group": "P-4m2", "property": "magnetic ground state among collinear orders", "method": {"name": "r²SCAN", "program": "dft", "known_error": "On metals of V to Ni other than oxides and halides in our tests, it told rightly whether a magnet has a net moment or is an antiferromagnet in 82 of 96, made strong magnets' net moments 14% too large on average, and gave moments to 13 of 22 that have no magnetic order. Its competing phases and elements may have used any of our builds. Put on one zero, their energies agreed within 0.13 meV per atom in nine of ten, but about one magnetic run in fifty ended in another state."}, "notes": ["The moments are spins alone, and a site's is that within a sphere whose radius is about 0.4 of its atom's shortest bond.", "r²SCAN puts the magnetic metals Cr, Fe and Co too low in energy beside many of their compounds, so one that has been made can seem unstable, most of all where that element is among its competing phases.", "Plain r²SCAN's moments in the antiferromagnetic metals that we tested were about right where the measured ones are large, but 1 to 2 μB too high where those are about 2 μB or less. Plain r²SCAN also gives moments, small or large, to many metals that have no magnetic order."], "caution": "Some of these results are doubtful; see the notes after them.", "structure": {"cell": {"a": 4.081, "c": 10.025}, "sites": [["Y", "2g", 0, 0.5, 0.243], ["Co", "1a", 0, 0, 0], ["Cu", "1b", 0.5, 0.5, 0], ["Cu", "2g", 0, 0.5, 0.6359], ["Ga", "1c", 0.5, 0.5, 0.5], ["Ga", "1d", 0, 0, 0.5], ["Ga", "2g", 0, 0.5, 0.8736]], "relaxed_in": "r²SCAN", "starting_structure": "a calculated one from the Alexandria database"}, "values": {"magnetic_order": "antiferromagnetic", "kind_of_order_is_decided_in_this_method": true, "net_moment_μB_per_formula_unit": 0.0, "site_moments_μB": {"Co": [1.56, -1.56]}, "list_of_orders": [{"order": "the ground state's order (spins opposed in all of the Co–Co pairs at 4.08 Å and none at 10.00 Å)", "energy_meV_per_magnetic_atom": -65}, {"order": "spins opposed in all of the Co–Co pairs at 4.08 Å and all at 10.00 Å", "energy_meV_per_magnetic_atom": -57}, {"order": "spins opposed in none of the Co–Co pairs at 4.08 Å and all at 10.00 Å", "energy_meV_per_magnetic_atom": -3.0}, {"order": "parallel spins", "energy_meV_per_magnetic_atom": 0}]}, "ground_state": {"method": "r²SCAN", "program": "dft", "energy_above_hull_meV_per_atom": 19}, "notes_on_the_results": {"notes": ["By their coarse meshes of k-points, the list's energies can be several meV off.", "Spins are opposed in all of the Co–Co pairs at 4.08 Å and in none at 5.77 Å. The spins form alternating (110) layers, 2.9 Å apart.", "This is the lowest state found from seven collinear starts. The list's distances and energies, per Co, are from rougher runs with fewer k-points, on the structure relaxed from parallel spins. With the two compared states relaxed and with the full k-points, this state lies 53 meV per Co below parallel spins. The list leaves out further states, from +85 up."]}}